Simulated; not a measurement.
{"molecule": "CHF2CN", "what": "The cross section and rate for the ionisation of difluoroacetonitrile by electrons, with its polarisability, in the gas", "formula": "C2HF2N", "smiles": "FC(F)C#N", "about": "Each species is calculated as one molecule in vacuum, in its lowest form found. Molecules are chosen to fill series, and some have never been made.", "series": ["The ions of the nitriles XCN, in the gas"], "method": {"structure": "The lowest form found of the neutral, a singlet, from starts that the learned potential OrbMol-v2 proposed. It was relaxed in ωB97X-D3(BJ), in PySCF.", "cross_section": "The binary-encounter-Bethe (BEB) model of Kim and Rudd (Phys. Rev. A 50, 3954), a formula with no fitted constant, on the binding and kinetic energies of Hartree–Fock orbitals from PySCF 2.15.1. Those are in def2-TZVP. The level with the largest share (91%) of the orbital that ωB97X-D3(BJ)'s ion lacks is moved to ωB97M-V's vertical ionisation energy, as is any that lies above that, and the others keep Hartree–Fock's energies, which are often too deep. The rates depend strongly on those levels, so they're rougher than the peak. It's the total over all the ions that a collision gives, but leaves out excitation followed by autoionisation. Orbitals of like energies are listed together.", "on_G₀W₀'s_levels": "The same sum, on ωB97X-D3(BJ)'s orbitals in that basis, with their binding energies from PySCF's G₀W₀ (density-fitted, by analytic continuation), and with no level moved. Each estimates a band of the photoelectron spectrum, without spin–orbit coupling, though beyond about 20 eV a real band often breaks up into satellites. Levels that DFT puts deeper than 40 eV only keep DFT's energies, and are marked so. A level's make-up is Löwdin's, in the free atoms' orbitals.", "dipole_and_polarisability": "ωB97M-V without its VV10 term, in PySCF, with all electrons in x2c-TZVPPall and diffuse functions. The polarisability is the electronic part alone, from the dipole in small static fields."}, "checks_against_measurements": ["On 13 measured peak cross sections of main-group molecules (etchants, CO2 and halides of Si, Ga, Ge and Sn), BEB on Hartree–Fock's levels is off by a mean of 1.54 Å² (20.6%), and it misses the limits that were set beforehand (20% in values, 50% in their differences, and 85% of those with the right sign). Its mean signed error is -9.8%, and its largest is 3.71 Å². Its differences between related molecules are 38% off, and 10 of the 11 that are clearly not zero have the right sign. On those 13, BEB on G₀W₀'s levels is off by 22.7%, and misses the limits too. On 7 more (alcohols, oxides of nitrogen and C2H2), which are too few to judge, the two are off by 12.5% and 20.6%, or 16.1% and 19.5% with a rough value for SiMe4.", "The rates, and the cross sections away from the peak, aren't checked.", "On 240 measured photoelectron bands up to 20 eV, of 50 small closed-shell molecules with no metal (matched in order), G₀W₀ is off by a mean of 0.24 eV (1.6%) and at most 1.0 eV, which passes the limit of 3% that was set beforehand. On 58 measured first bands of closed shells, many with heavy atoms, G₀W₀ is off by a mean of 0.15 eV (1.3%) and at most 0.5 eV, which passes the limit of 3% that was set beforehand. Radicals' aren't checked.", "On 16 measured polarisabilities (of hydrides, halides, three metallocenes and OsO4), ωB97M-V is off by a mean of 0.31 Å³ (3.6%), which passes the limit of 6% that was set beforehand, as do its trends. Its mean signed error is -2.2%, and its largest is 0.93 Å³. Its differences between related molecules are 11% off, and 23 of the 23 that are clearly not zero have the right sign."], "vertical_ionisation_energy_eV": {"ωB97M-V": 13.54, "PBE0-D3(BJ)": 13.37, "r²SCAN-D4": 13.03, "B2GP-PLYP-D3(BJ)": 13.83, "CCSD(T)": 13.89}, "Hartree–Fock_orbitals_[binding_eV,kinetic_eV,electrons]": [[14.0, 39.1, 4, "moved to the ionisation energy"], [16.0, 59.5, 2], [17.0, 65.1, 2], [18.4, 91.8, 2], [18.8, 80.2, 2], [19.4, 87.3, 2], [22.0, 76.8, 2], [22.5, 62.0, 2], [23.3, 57.9, 2], [28.6, 60.4, 2], [34.4, 61.4, 2], [44.8, 105.3, 2], [46.5, 94.9, 2], [310.1, 436.0, 4], [425.0, 602.1, 2], [717.2, 1013.4, 4]], "BEB_cross_section_Å²": {"15 eV": 0.165, "20 eV": 0.967, "30 eV": 2.89, "50 eV": 5.1, "70 eV": 5.99, "100 eV": 6.34, "200 eV": 5.66, "500 eV": 3.65, "1000 eV": 2.31}, "its_peak": {"eV": 104, "Å²": 6.35}, "BEB_rate_coefficient_for_Maxwellian_electrons_m³_per_s": {"kT = 2 eV": {"value": 2.5e-17, "with_the_methods'_highest_and_lowest_ionisation_energies": [2.1e-17, 3.3e-17]}, "kT = 3 eV": {"value": 3.6e-16, "with_the_methods'_highest_and_lowest_ionisation_energies": [3.2e-16, 4.3e-16]}, "kT = 5 eV": {"value": 3.7e-15, "with_the_methods'_highest_and_lowest_ionisation_energies": [3.4e-15, 4.1e-15]}, "kT = 10 eV": {"value": 2.8e-14, "with_the_methods'_highest_and_lowest_ionisation_energies": [2.7e-14, 2.9e-14]}}, "on_G₀W₀'s_levels": {"G₀W₀_levels_[binding_eV,kinetic_eV,electrons,make-up]": [[13.9, 43.4, 4, "48% N 2p, 40% C 2p"], [14.2, 63.1, 2, "41% N 2p, 26% F 2p"], [15.2, 68.8, 2, "41% F 2p, 26% N 2p"], [16.2, 91.8, 2, "97% F 2p"], [16.9, 84.4, 4, "91% F 2p"], [20.2, 78.6, 2, "75% F 2p"], [20.5, 57.8, 2, "50% F 2p, 33% C 2p"], [21.2, 56.1, 2, "45% C 2p, 38% F 2p"], [25.6, 62.1, 2, "30% C 2s, 27% C 2p"], [29.4, 62.6, 2, "42% N 2s, 29% C 2s"], [38.7, 105.8, 2, "83% F 2s"], [40.5, 93.4, 2, "71% F 2s"], [283.7, 435.4, 4, "99% C 1s", "DFT's"], [393.3, 601.4, 2, "99% N 1s", "DFT's"], [675.3, 1012.8, 4, "100% F 1s", "DFT's"]], "BEB_cross_section_Å²": {"15 eV": 0.142, "20 eV": 1.19, "30 eV": 3.41, "50 eV": 5.85, "70 eV": 6.79, "100 eV": 7.13, "200 eV": 6.32, "500 eV": 4.05, "1000 eV": 2.55}, "its_peak": {"eV": 102, "Å²": 7.13}, "BEB_rate_coefficient_for_Maxwellian_electrons_m³_per_s": {"kT = 2 eV": 2.8e-17, "kT = 3 eV": 4.2e-16, "kT = 5 eV": 4.4e-15, "kT = 10 eV": 3.3e-14}, "agreement": "Its first level, at 13.83 eV, is 2% above ωB97M-V's vertical ionisation energy. Its peak is 12% above that on Hartree–Fock's levels, and its rate at kT = 3 eV is 17% above theirs."}, "in_ωB97M-V": {"dipole_moment_D": 2.51, "mean_polarisability_Å³": 4.64}, "atoms_in_ωB97X-D3(BJ)_Å": "F 0.000 0.000 0.000; C 0.454 0.958 0.837; F -0.103 2.139 0.486; C 1.931 1.055 0.722; N 3.075 1.120 0.680; H 0.155 0.712 1.860", "run_times": ["ωB97X-D3(BJ) relaxations of a neutral species, with its vibrations, and its single points in four functionals and with spin–orbit coupling, and its ions at that structure, its Hartree–Fock orbitals and its dipole in small fields, in PySCF (6 atoms): 170 s on 4 vCPUs (AMD EPYC).", "ωB97X-D3(BJ) single points of a neutral and its cation, with the neutral's Hartree–Fock orbitals and G0W0 levels, in PySCF (6 atoms): 19 s on 4 vCPUs (AMD EPYC)."]}